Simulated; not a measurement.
{"formula": "LiBaSbSe3", "space_group": "Pbam", "property": "Bader charges", "method": {"name": "r²SCAN+rVV10, with Bader's analysis of the density", "program": "our DFT code", "known_error": "In our tests on over 100 crystals, our DFT code's and VASP's mean charges of an element differed by 0.01 e in the median, and by about 0.3 e at most, in perchlorates, where our DFT code's match a calculation with all the electrons."}, "notes": ["Sites are numbered by element in the order of the structure's list, and are given only where an element's atoms differ by 0.05 e or more.", "A Bader charge is not an oxidation state: in a salt it's usually smaller, and in an alloy it also counts how the atoms share the space.", "Our own script averages the atoms' charges, and gives any maximum of the density on a bond between two like atoms of a non-metal or metalloid to those atoms.", "The values leave out spin–orbit coupling.", "The remaining notes are on the crystal's structure and ground state.", "The gap in r²SCAN+rVV10 is typically 20 to 30% too narrow, by our tests."], "values": {"mean_charges_e": {"Li": 0.88, "Ba": 1.48, "Sb": 0.89, "Se": -1.08}, "charges_of_unlike_sites_e": {"Se1": -1.15, "Se2": -1.13, "Se3": -1.05, "Se4": -1.06}, "mean_basin_volumes_Å3": {"Li": 3.7, "Ba": 27.6, "Sb": 31.2, "Se": 37.7}}, "structure": {"cell": {"a": 12.152, "b": 12.715, "c": 9.096}, "sites": [["Li", "8i", 0.2327, 0.1842, 0.2448], ["Ba", "4g", 0.0068, 0.334, 0], ["Ba", "4h", 0.1713, 0.9808, 0.5], ["Sb", "4g", 0.2023, 0.9648, 0], ["Sb", "4h", 0.0019, 0.7157, 0.5], ["Se", "4g", 0.2357, 0.765, 0], ["Se", "4h", 0.2146, 0.7288, 0.5], ["Se", "8i", 0.0223, 0.1523, 0.2858], ["Se", "8i", 0.1607, 0.5051, 0.2096]], "relaxed_in": "r²SCAN+rVV10", "starting_structure": "a measured one from the Crystallography Open Database"}, "ground_state": {"method": "r²SCAN+rVV10", "program": "our DFT code", "energy_above_hull_meV_per_atom": 0, "magnetic_order": "none"}, "run_times": {"this_property": ["Our DFT code, r²SCAN+rVV10 single point with Bader charges (48 atoms, 36 k-points): 76 s on 16 vCPUs (Intel Xeon)."]}}